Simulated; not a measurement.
{"formula": "MnPdAsO6", "space_group": "C2/c", "property": "refractive index and optical absorption", "method": {"name": "r²SCAN+U by independent particles, moved to HSE06's gap, without excitons, local fields, phonons or spin–orbit coupling", "program": "dft", "known_error": "We have no test on magnets, and in our tests on 54 other crystals with direct gaps over 1.2 eV, it missed the refractive index measured below the gap by 3% on average."}, "notes": ["HSE06 can hold up moments and open a false gap in a compound that is really a metal, as many with one d electron or a mixed valence are.", "The onsets share the error of HSE06's gap. In our tests on 44 magnetic insulators of 3d metals, HSE06 missed the measured gap, mostly an edge of absorption, by 0.7 eV on average, and was usually too wide.", "The remaining notes are on the crystal's structure and ground state.", "In our tests on oxides, the gap in r²SCAN with a U missed measured ones by 0.5 eV on average, and was about as often too wide as too narrow.", "r²SCAN+U can choose the wrong magnetic order, or give one to a crystal that really has none.", "With a U, an order of the d orbitals can distort a crystal far more than it really does."], "caution": "Some of these results are doubtful; see the notes after them.", "values": {"refractive_index_at_long_wavelengths": 2.7, "electronic_permittivity": 7.27, "refractive_index_at_589_nm": 3.1, "refractive_index_at_589_nm_by_polarisation": {"along b": 2.96, "at 38° from c": 3.13, "at 36° from a": 3.21}, "birefringence_at_long_wavelengths": 0.194, "birefringence_at_589_nm": 0.246, "abbe_number": null, "onset_of_direct_absorption_at_1_per_μm_eV": 1.6, "onset_above_band_gap_eV": 0.04, "onset_of_direct_absorption_at_10_per_μm_eV": 1.9, "direct_absorption_at_589_nm_per_μm": 9.4, "efficiency_of_an_ideal_solar_cell_0.5_μm_thick_by_direct_absorption_percent": 28.9}, "structure": {"cell": {"a": 4.851, "b": 8.623, "c": 8.713, "beta": 92.65}, "sites": [["Mn", "4a", 0, 0, 0], ["Pd", "4e", 0, 0.3437, 0.25], ["As", "4e", 0, 0.6777, 0.25], ["O", "8f", 0.1606, 0.4809, 0.871], ["O", "8f", 0.165, 0.1705, 0.8709], ["O", "8f", 0.2004, 0.179, 0.3646]], "relaxed_in": "r²SCAN+U (U = 1.7 eV on Mn)", "starting_structure": "a calculated one from the Alexandria database"}, "ground_state": {"method": "r²SCAN+U", "program": "dft", "energy_above_hull_meV_per_atom": 46, "magnetic_order": "ferromagnetic"}, "notes_on_the_results": {"notes": ["Every transition is moved up by 1.18 eV, which makes the least direct gap 1.56 eV, as in HSE06. That is also its band gap.", "The transition across r²SCAN+U's least direct gap, at Γ, is forbidden or nearly so: its Kane energy 2|p|²/m is under 0.01 eV. The first transition at that point whose mean Kane energy is 1 eV or more lies 2.66 eV higher.", "Some polarisation reaches 1 per μm at 1.57 eV, and at 1.81 eV all of them do, a spread of 0.24 eV. The first polarisation lies along c and the last along b, 90° apart.", "Up to 9 eV, the mean ε₂, smoothed, has peaks of 5.2 at 2.3 eV, 5.9 at 4.0 eV, 7.4 at 5.1 eV and 8.3 at 6.2 eV.", "Light of 589 nm lies above the direct gap, so the index there is the real part of a complex one, which we haven't tested and which can change fast with the wavelength. The mean index doesn't rise from 656 nm to 486, where it is 3.33 and 2.60, so it has no Abbe number.", "Sunlight (AM1.5G) offers 27.0 mA/cm² above the band gap of 1.56 eV, of which a film 500 nm thick on a mirror, with no reflection at its front, absorbs 25.0. With only the radiative loss of a perfect absorber with that gap, a film's efficiency would be 28.9%. That is as uncertain as the absorption near the edge.", "The shift exceeds the gap that it corrects, so the strength of the absorption near the edge is uncertain. Where that absorption is strong, the index is uncertain too, even at long wavelengths. In a magnet one shift for all transitions is crude, and those within an ion's own shell, which colour many such crystals, are missing.", "The remaining notes are on the crystal's structure and ground state.", "The crystal's relaxation began in space group P-31c with 18 atoms in the primitive cell, and didn't keep that symmetry."]}, "run_times": {"this_property": ["HSE06 single point with band energies (18 atoms, 45 k-points, bands at 12 k-points, spin-polarised): 67 s on 16 vCPUs (AMD EPYC).", "r²SCAN+U single point with independent-particle optics, 2 runs (18 atoms, 256 k-points, spin-polarised): 47 s (1 k-point for the optics, 41 empty bands) and 17 min (65 empty bands) on 16 vCPUs (AMD EPYC).", "Together these used 5.1 vCPU-hours."]}}